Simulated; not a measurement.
{"formula": "Pb4ZrTi3O12", "space_group": "I4mm", "property": "band gap's change with temperature", "method": {"name": "the non-adiabatic theory of Allen, Heine and Cardona, with r²SCAN's electrons and harmonic phonons from displaced atoms in a supercell, and a learned potential's thermal expansion", "program": "VASP 6.6.1, with our DFT code for the Born charges, the electronic permittivity and the expansion's effect on the gap; UPET 0.3.1 for the learned potentials; phonopy 4.13.0 to test the phonons; and our own scripts for the force constants, the longest polar waves, Fröhlich's estimate and the expansion", "known_error": "In our tests on tetrahedral group IV, III–V and II–VI semiconductors, 12 slopes near 300 K were typically 12% off measurement, mostly too gentle, and 15 zero-point shifts 40% off (most against the values in Miglio et al., arXiv:2011.12765), mostly too large in size, but other crystals may err far more: in LiH the method missed nearly all of the gap's measured fall from 0 to 300 K."}, "notes": ["The phonons were calculated in one supercell, of 80 atoms and with one wave vector for its electrons, and interpolated to a mesh of 12×12×12, with a correction for longer polar waves.", "The thermal expansion is by the quasi-harmonic approximation to first order, in the learned potential PET-OMAD, on a structure that the potential relaxed and DFT didn't. Its strains are put on the cell that is given, and DFT gives their effect on the gap.", "Such potentials' expansions are typically 10 to 20% off measurement, and sometimes far more, and they often err on which axis expands more.", "A broadening of the levels by 20 meV leaves the polar phonons' part of the slope unsure by about 20%, and usually too steep.", "The interpolation has the atoms' dipoles but not their quadrupoles, which overstates the piezoelectric coupling to sound, and can steepen the gap's fall by a few hundredths of a meV/K.", "With Pb, spin–orbit coupling can change an edge and its shift.", "Each shift, and each change of the cell, is from the static crystal, whose atoms are at rest. A band edge's shift is positive upward in energy. The edges' wave vectors are the ground state's, and a real or warm crystal may order its valleys otherwise. Excitons, spin–orbit coupling and the phonons' anharmonicity are left out.", "The real gap of some compounds of divalent Pb widens with warming. If this is such a crystal, even the slope's sign may be wrong. After our tests, and with our DFT code, this method gave PbTe +0.03 meV/K in all and −0.08 at a fixed lattice, against a measured +0.3 to +0.5 (quoted in arXiv:1809.02643).", "Fröhlich's binding, αħω, is what the field of the polar phonons alone would give a carrier at its band edge, and is only for comparison. Its mass is the square of the mean of √m over directions and over the edge's bands, a polar phonon's energy from the edge.", "The remaining notes are on the crystal's structure and ground state.", "The gap in r²SCAN is typically 20 to 30% too narrow, by our tests."], "caution": "Some of these results are doubtful; see the notes after them.", "values": {"slope_at_300_K_meV_per_K": null, "zero_point_shift_meV": null, "shift_at_300_K_meV": null}, "structure": {"cell": {"a": 7.869, "c": 8.669}, "sites": [["Pb", "8c", 0.241, 0.241, 0], ["Zr", "2a", 0, 0, 0.2853], ["Ti", "2a", 0, 0, 0.7703], ["Ti", "4b", 0, 0.5, 0.2744], ["O", "2a", 0, 0, 0.0594], ["O", "2a", 0, 0, 0.5675], ["O", "4b", 0, 0.5, 0.0734], ["O", "8d", 0.2482, 0, 0.8185], ["O", "8d", 0.2601, 0, 0.3261]], "relaxed_in": "r²SCAN", "starting_structure": "an ordered model of a disordered alloy, made by putting other elements into a structure from the Materials Project or the Crystallography Open Database and relaxing it with the learned potential PET-OMat"}, "ground_state": {"method": "r²SCAN", "program": "our DFT code", "energy_above_hull_meV_per_atom": 17, "band_gap_eV": 2.42, "band_gap_with_spin_orbit_eV": 2.4, "magnetic_order": "none"}, "notes_on_the_results": {"notes": ["No value is given.", "Halving that mesh moves the shifts at 0 and 300 K by 17 and 50 meV, and the slope by 0.21 meV/K, which is too much to trust them.", "The run's numbers follow all the same, and may be far off.", "Relaxed again for the vibrations, in the same cell, the atoms move by up to 0.01 Å.", "At a fixed lattice, zero-point motion moves the valence edge by +131 meV and the conduction edge by −171, and so the gap by −302.", "At 300 K these are +215, −221 and −435 meV.", "For comparison, the long-range field of polar phonons alone would bind a hole by 110 meV (α = 1.8, with ⟨√m⟩² = 0.6 electron masses), and an electron by 169 meV (α = 2.8, with ⟨√m⟩² = 1.5 electron masses).", "That is Fröhlich's αħω, with ε∞ = 5.9, ε₀ = 66.3 and a mean polar phonon of 61 meV.", "The phonons' mean energy is 37 meV.", "The atoms' root mean square displacements along one axis at 0 and 300 K are, in pm: O 6.1 and 10.3; Ti 4.0 and 8.3; Zr 3.4 and 7.8; Pb 3.6 and 10.7.", "The expansion changes the volume by +0.25% at 0 K and +0.38% at 300 K, by which temperature it has changed a by +0.69% and c by −1.00%.", "That would move the gap by +1 meV at 0 K and 0 meV at 300 K, with a slope of −0.003 meV/K.", "A second learned potential, PET-MAD, gives its own expansion, likewise of a structure that it relaxed, which moves the gap by 0 meV at 0 K and −1 meV at 300 K, with a slope of −0.001 meV/K.", "In all, the gap lies −301 meV from the static crystal's at 0 K, and −436 meV at 300 K.", "Near 300 K it changes by −0.620 meV/K: −0.618 by vibrations and −0.003 by expansion.", "With the static gap of 2.42 eV in r²SCAN, that leaves 1.98 eV at 300 K.", "None of these shifts is settled.", "In VASP's runs for the vibrations, the gap between the wave vectors of the ground state's edges is 2.42 eV before any shift."]}, "run_times": {"this_property": ["Our DFT code, r²SCAN single point, 8 runs (20 atoms): from 7 s (75 k-points) to 42 s (192 k-points) on 4 vCPUs (AMD EPYC), summing to 4.4 min.", "Our DFT code, r²SCAN DFPT permittivity and Born charges with their ground state (20 atoms, 75 k-points, further k-points of its own for the field's response): 24 s on 16 vCPUs (AMD EPYC).", "The learned potential PET-OMAD, relaxation, and quasi-harmonic phonons in supercells (20-atom unit cell): 2.1 min on 4 vCPUs (Intel Xeon).", "Our DFT code, r²SCAN single point with band energies, 7 runs (20 atoms, 32 k-points, bands at 13 k-points): 10 to 25 s each on 4 vCPUs (AMD EPYC), summing to 2.4 min.", "The learned potential PET-MAD, relaxation, and quasi-harmonic phonons in supercells (20-atom unit cell): 3.5 min on 4 vCPUs (Intel Xeon)."]}}